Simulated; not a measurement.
{"title": "Diffusion of Li through Ni₂Si, by Ni vacancies", "series": ["Guests in Ni₂Si, on the Ni site", "Li in silicides, on a metal's site"], "method": "Plane-wave PAW DFT in our DFT code, in a neutral periodic cell of the ideal crystal, of fixed size, at 0 K, with no zero-point energy or spin–orbit coupling. The learned potential PET-OMat-S 1.0 proposed starting structures, and gives none of the values. r²SCAN relaxed them with quicker settings: a 2×2×2 k-mesh, a smearing of 0.2 eV, coarser grids, larger cores for a host's late metals, and plane waves that fade out around 390 eV. r²SCAN's energies are single points at those structures, on a 7×7×6 mesh (interpolated from a coarser one) with that cutoff at 510 eV and a search for lower electronic and magnetic states, and are extrapolated from a smearing of 0.1 eV to none. PBEsol, RPBE and optB86b-vdW gave single points on the coarse mesh, with spin only where r²SCAN has moments and with those structures stretched to each one's own lattice, and take r²SCAN's correction for the mesh.", "search": "The potential found 50 forms and tried 148 paths between them. r²SCAN then made 33 relaxations, screened the saddles that could matter by single points, and made 27 climbing-image elastic bands, from bent starts. No saddle's vibrations were calculated. The search allows one vacancy, within 4.6 Å of the guest, and at most one host atom on a wrong site, so it leaves out clusters of vacancies. This is diffusion through the perfect lattice, while in a real film grain boundaries are often much faster.", "definitions": "The migration barrier is the highest saddle of the lowest path found on which the guest can travel without end, over the defect's lowest form. The pair has to travel as a whole, so the vacancy must also get round the guest, or leave it and come back. A binding energy is positive where the two attract. The activation energies are the highest saddle over the lone guest on its site, with and without the cost of making the vacancy, and hold at low temperature while few guests are paired. But where a vacancy costs less than the binding energy, most guests on these sites are paired in equilibrium, so the one with equilibrium vacancies counts from the pair, and equals the migration barrier. Clusters aren't allowed for. A guest that prefers another sort of site has to pay that difference too. A removed host atom goes to a reservoir at either of two limits. Each is where the host meets that pure element (face-centred cubic Ni; diamond-cubic Si) or, if that comes first, where the other element's vacancies cost nothing. Each method has its own limits, which are named as in r²SCAN. These are outer bounds, which ignore antisites, the host's other compounds and any that the guest would form. A relaxation volume is by how much the defect would swell the crystal at a fixed shape (which the bulk modulus also assumes), and directions are on the conventional cell's three axes.", "known_errors": "Against measurements, the main method's activation energies with equilibrium vacancies, taken at a pure element's chemical potential or midway between the two and not at these records' narrower limits, were 51% off on average (2.25 eV, and at worst 101% too high, for Mo in MoSi₂) for 10 cases in TiC, ZrC, NbC, NiAl, MoSi₂, TiSi₂, CoSi₂ and TiN, and 9 were too high. That misses our mark for the values. The other functionals erred alike. The cell's size and the search's limits explain a part. The rest, which wasn't tested, is probably that real samples are off stoichiometry, and diffuse by clusters of defects or along boundaries. So diffusion in a real film may be many decades faster. The barrier wasn't checked apart from the other terms. In tests, a final mesh 1.6 times as dense moved 9 barriers by 0.01 eV on average (0.4% of their size, and 0.03 eV at most), and 21 vacancies' formation energies by 0.03 eV on average (1.4% of their size, and 0.13 eV at most). Cells of twice the size moved 14 barriers by 0.09 eV on average (3.0% of their size, and 0.39 eV at most), and 12 vacancies' formation energies by 0.07 eV on average (2.3% of their size, and 0.29 eV at most). VASP in our DFT code's place moved 7 barriers by 0.01 eV on average (0.3% of their size, and 0.02 eV at most), and 4 vacancies' formation energies by 0.01 eV on average (0.3% of their size, and 0.02 eV at most). The search can miss a lower path or form. Of 53 routes that a test searched again, twice as hard and with other potentials, 4 ended with a saddle or a resting form over 0.1 eV lower, and 2 with one that much higher, by up to 23% of the barrier. Binding energies are less sure in proportion. The denser mesh moved 7 of them by 0.03 eV on average (9% of their size, and 0.06 eV at most), and the larger cells moved 10 by 0.04 eV (10%, and 0.14 eV at most).", "host": {"name": "Ni₂Si", "structure": "Co₂Si type", "space_group": "Pnma (62)", "r²SCAN lattice constants, Å": [4.93, 3.698, 7.01], "r²SCAN bulk modulus, GPa": 219, "supercell": "96 sites, at least 10.19 Å from their images", "formation energy, eV per atom": {"r²SCAN": -0.53, "PBEsol": -0.62, "RPBE": -0.51, "optB86b-vdW": -0.54}, "r²SCAN mean Bader charges, e": {"Ni": -0.28, "Si": 0.56}, "r²SCAN chemical potentials, in eV from the pure elements'": {"Ni-rich": {"Ni": 0.0, "Si": -1.58}, "Si-rich": {"Ni": -0.79, "Si": 0.0}}}, "values": {"migration barrier, eV": {"r²SCAN": 1.41, "PBEsol": 1.43, "RPBE": 1.22, "optB86b-vdW": 1.32}, "vacancy's formation energy, eV": {"against pure Ni": {"r²SCAN": 1.15, "PBEsol": 1.26, "RPBE": 1.13, "optB86b-vdW": 1.16}, "Ni-rich": {"r²SCAN": 1.15, "PBEsol": 1.26, "RPBE": 1.13, "optB86b-vdW": 1.16}, "Si-rich": {"r²SCAN": 0.36, "PBEsol": 0.32, "RPBE": 0.36, "optB86b-vdW": 0.36}}, "activation energy with equilibrium vacancies, eV": {"Ni-rich": {"r²SCAN": 2.44, "PBEsol": 2.57, "RPBE": 2.24, "optB86b-vdW": 2.37}, "Si-rich": {"r²SCAN": 1.65, "PBEsol": 1.64, "RPBE": 1.47, "optB86b-vdW": 1.56}}, "binding energy of the lowest pair, eV": {"r²SCAN": 0.13, "PBEsol": 0.11, "RPBE": 0.12, "optB86b-vdW": 0.11}, "activation energy at a fixed concentration of vacancies, eV": {"r²SCAN": 1.28, "PBEsol": 1.31, "RPBE": 1.11, "optB86b-vdW": 1.2}, "the path's highest hop that moves the guest": {"in which": "the guest moves 2.58 Å", "its top over the lowest pair, eV": {"r²SCAN": 1.34, "PBEsol": 1.37, "RPBE": 1.22, "optB86b-vdW": 1.32}}, "directions": "That barrier is for travel along [0 1 0] or any equivalent. A vacancy that goes further than 4.6 Å from the guest wasn't tried, and might open more directions at that barrier.", "migration barrier within the (0 0 1) plane or any equivalent (an upper bound), eV": {"r²SCAN": 1.46, "PBEsol": 1.47, "RPBE": 1.29, "optB86b-vdW": 1.36}, "migration barrier in all three dimensions (an upper bound), eV": {"r²SCAN": 1.63, "PBEsol": 1.55, "RPBE": 1.43, "optB86b-vdW": 1.5}, "agreement": "r²SCAN, PBEsol, RPBE and optB86b-vdW put the migration barrier from 1.22 to 1.43 eV, a spread of 15% of r²SCAN's value."}, "rates": {"about": "Each is log₁₀ of a rate in s⁻¹, as ν exp(−E/kT) with that functional's energy. ν is 3.5 THz, the frequency in a sine-shaped well of the limiting hop's r²SCAN height, length and mass. That leaves out the entropy and the number of equivalent hops, which can add two or more decades, and an error of 0.1 eV is 0.75 decades at 400 °C.", "one pair's passages over the highest saddle": {"100 °C": {"r²SCAN": -6.5, "PBEsol": -6.7, "RPBE": -4.0, "optB86b-vdW": -5.2}, "400 °C": {"r²SCAN": 2.0, "PBEsol": 1.9, "RPBE": 3.4, "optB86b-vdW": 2.7}, "800 °C": {"r²SCAN": 5.9, "PBEsol": 5.8, "RPBE": 6.8, "optB86b-vdW": 6.4}}}, "the lowest form, in r²SCAN": {"form": "The guest is on a site of Ni, 0.11 Å from its centre. Empty site: Ni (4.1 Å from the guest).", "guest's nearest atoms' distances, Å": {"Si": [2.47, 2.5, 2.54, 2.56, 2.61, 3.18], "Ni": [2.48, 2.51, 2.53, 2.56, 2.57, 2.6, 2.66, 2.68]}, "guest's Bader charge, e": 0.84, "guest's Bader volume, Å³": 2.8, "guest's moment, μB": 0.0, "relaxation volume, Å³": -2.9, "atoms around the guest (x y z from it, Å)": "Si -1.29 1.97 -0.73; Ni 0.65 0.06 2.39; Si 1.24 -1.81 1.19; Ni -2.46 0.08 0.48; Ni 2.47 0.06 0.55; Si -1.60 -1.82 -0.78; Si 0.89 0.06 -2.40; Ni 1.50 -1.75 -1.11; Ni -1.08 -1.79 1.50; Ni 1.41 1.89 -1.10; Si 1.27 1.94 1.21; Ni -1.82 0.12 -1.94; Ni -1.02 1.93 1.54; Si -1.62 0.06 2.74; Ni -0.42 -1.77 -2.87"}, "the highest saddle, in r²SCAN": {"on a hop in which": "an atom of Ni moves 2.43 Å", "that atom's nearest atoms' distances, Å": {"Si": [2.2, 2.2, 2.23], "Ni": [2.51, 2.65, 2.65], "Li": [2.74]}, "guest's nearest atoms' distances, Å": {"Si": [2.36, 2.39, 2.4, 2.42, 2.84], "Ni": [2.48, 2.52, 2.56, 2.57, 2.58, 2.59, 2.7, 2.74]}, "guest's Bader charge, e": 0.82, "guest's Bader volume, Å³": 2.7, "guest's moment, μB": 0.0, "relaxation volume, Å³": 0.3, "atoms around the guest (x y z from it, Å)": "Si 0.49 -0.06 2.31; Si 0.73 1.88 -1.29; Si 0.72 -1.88 -1.30; Si -2.41 -0.08 0.27; Ni -0.48 -0.02 -2.43; Ni -1.54 1.82 -0.81; Ni 1.50 1.82 1.00; Ni -0.96 -1.73 1.63; Ni 1.53 -1.83 0.96; Ni -1.56 -1.88 -0.87; Ni 1.96 -0.01 -1.86; Ni -1.53 0.81 2.12; Si 2.82 -0.01 0.35"}, "path": {"about": "Energies here are r²SCAN's with the quicker settings, over form A, which is the lowest with the final ones. These hops can be repeated without end, and each round advances the guest by 3.7 Å along [0 1 0] on average.", "forms": {"A": {"energy, eV": 0.0, "form": "The guest is on a site of Ni, 0.11 Å from its centre. Empty site: Ni (4.1 Å from the guest)."}, "B": {"energy, eV": 0.09, "form": "The guest is on a site of Ni, 0.12 Å from its centre. Empty site: Ni (4.5 Å from the guest)."}, "C": {"energy, eV": 0.2, "form": "The guest is on a site of Ni, 0.17 Å from its centre. Empty site: Ni (3.6 Å from the guest)."}, "D": {"energy, eV": 0.16, "form": "The guest is on a site of Ni, 0.15 Å from its centre. Empty site: Ni (2.7 Å from the guest)."}, "E": {"energy, eV": 0.15, "form": "The guest is on a site of Ni, 0.15 Å from its centre. Empty site: Ni (4.5 Å from the guest)."}, "F": {"energy, eV": 0.28, "form": "The guest is on a site of Ni, 0.19 Å from its centre. Empty site: Ni (2.6 Å from the guest)."}, "G": {"energy, eV": 0.66, "form": "The guest is on a site of Ni, 0.05 Å from its centre. Empty site: Ni (2.7 Å from the guest)."}, "H": {"energy, eV": 0.5, "form": "The guest is on a site of Ni, 0.03 Å from its centre. Empty site: Ni (3.6 Å from the guest)."}}, "hops": [{"from": "B", "to": "C", "in which": "an atom of Ni moves 2.54 Å", "top, eV": 1.19}, {"from": "C", "to": "D", "in which": "an atom of Ni moves 2.46 Å", "top, eV": 1.09}, {"from": "D", "to": "C", "in which": "an atom of Ni moves 2.46 Å", "top, eV": 1.09}, {"from": "C", "to": "B", "in which": "an atom of Ni moves 2.54 Å", "top, eV": 1.19}, {"from": "B", "to": "E", "in which": "an atom of Ni moves 2.37 Å", "top, eV": 1.26}, {"from": "E", "to": "F", "in which": "an atom of Ni moves 2.54 Å", "top, eV": 1.22}, {"from": "F", "to": "G", "in which": "the guest moves 2.58 Å", "top, eV": 1.34}, {"from": "G", "to": "H", "in which": "an atom of Ni moves 2.43 Å", "top, eV": 1.39}, {"from": "H", "to": "G", "in which": "an atom of Ni moves 2.43 Å", "top, eV": 1.39}, {"from": "G", "to": "F", "in which": "the guest moves 2.58 Å", "top, eV": 1.34}, {"from": "F", "to": "E", "in which": "an atom of Ni moves 2.54 Å", "top, eV": 1.22}, {"from": "E", "to": "B", "in which": "an atom of Ni moves 2.37 Å", "top, eV": 1.26}]}, "run_times": ["r²SCAN relaxation of the perfect supercell, in our DFT code (96 atoms): 31 s on 16 vCPUs (AMD EPYC).", "r²SCAN single points at the full cutoff, on the fine mesh with a search for lower electronic states, and on the coarse mesh, in our DFT code, 11 runs (95 to 96 atoms): 29 to 39 s each on one H100.", "single points in PBEsol, RPBE, optB86b-vdW, in our DFT code, 4 runs (95 to 96 atoms): 9 to 33 s each on one H100.", "relaxations of a reference crystal or molecule in each functional, in our DFT code, 8 runs (1 to 12 atoms): 4 to 52 s each on 8 vCPUs (AMD EPYC).", "a search for forms and paths with the learned potential PET-OMat-S 1.0, which only proposes structures (95 atoms): 1,173 s on 8 vCPUs (Intel Xeon).", "a stretch of the search for the lowest path, which is many r²SCAN relaxations and elastic bands, in our DFT code (95 atoms): 414 s on one H100.", "a search for single sites' forms with the learned potential PET-OMat-S 1.0, which only proposes structures, 2 runs (95 to 96 atoms): 62 to 501 s each on 4 vCPUs (AMD EPYC).", "r²SCAN relaxations of one site, in our DFT code, 2 runs (95 to 96 atoms): 68 to 171 s each on 8 vCPUs (AMD EPYC, AMD EPYC 9755)."]}